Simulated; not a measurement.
{"formula": "Cs6HBr5", "space_group": "C2/m", "property": "relaxed structure and formation energy", "method": {"name": "r²SCAN+rVV10", "program": "dft"}, "notes": ["A learned potential took the relaxation's first steps, and DFT finished it. No distortion of lower symmetry was looked for, except any that an order of spins or orbitals brings, so the crystal may be unstable against one.", "The hull is built from a list of measured and predicted phases of these elements, in the same method. Most of those were relaxed by a learned potential and then loosely by DFT, which in a few left the potential's cell as it was.", "A label such as Cs1 counts that element's sites, in the structure's order.", "The formation energy is relative to bcc Cs, H₂ molecules and solid Br₂.", "Our list of phases has no other structure of this formula, so none was compared.", "The gap in r²SCAN+rVV10 is typically 20 to 30% too narrow, by our tests."], "values": {"formation_energy_eV_per_atom": -1.718, "energy_above_hull_meV_per_atom": 49, "cohesive_energy_eV_per_atom": 2.92, "band_gap_eV": 3.52, "gap_is_direct": false, "least_direct_gap_eV": 3.6, "density_g_per_cm3": 3.7, "volume_Å3_per_atom": 44.76, "magnetic_order": "none", "dimensions_of_bonding": 3, "is_polar": false, "nearest_neighbours_Å": {"Cs–H": 3.35, "Cs–Br": 3.55}, "neighbours": {"Cs1": "1 H at 3.38 Å and 5 Br (2 at 3.57, 2 at 3.60 and 1 at 3.73 Å) [CsHBr₅ octahedron, uneven bonds, angles 87 to 94°]", "Cs2": "1 H at 3.35 Å and 5 Br at 3.55 to 3.66 Å [CsHBr₅ octahedron, uneven bonds, angles 86 to 95°]", "H": "6 Cs (4 at 3.35 and 2 at 3.38 Å)", "Br1": "6 Cs (4 at 3.55 and 2 at 3.73 Å)", "Br2": "6 Cs (4 at 3.57 and 2 at 3.58 Å)", "Br3": "6 Cs (2 at 3.55, 2 at 3.60 and 2 at 3.66 Å)"}, "lowest_mixture_of_other_formulas": [{"formula": "CsBr", "space_group": "Pm-3m", "share_of_atoms": 0.833, "formation_energy_eV_per_atom": -2.06, "structure_is_from": "the Materials Project"}, {"formula": "CsH", "space_group": "Pm-3m", "share_of_atoms": 0.167, "formation_energy_eV_per_atom": -0.3, "structure_is_from": "the Materials Project"}], "energy_above_that_mixture_meV_per_atom": 49}, "structure": {"cell": {"a": 8.706, "b": 15.068, "c": 8.694, "beta": 109.62}, "sites": [["Cs", "4i", 0.2323, 0, 0.7574], ["Cs", "8j", 0.2357, 0.1572, 0.2377], ["H", "2a", 0, 0, 0], ["Br", "2d", 0, 0.5, 0.5], ["Br", "4g", 0, 0.3353, 0], ["Br", "4h", 0, 0.1743, 0.5]], "relaxed_in": "r²SCAN+rVV10", "before_relaxation": {"source": "a calculated one from the Alexandria database", "space_group": "C2/m", "cell": {"a": 8.9, "b": 15.439, "c": 8.89, "beta": 109.51}, "sites": [["Cs", "4i", 0.2346, 0, 0.762], ["Cs", "8j", 0.2401, 0.1591, 0.2424], ["H", "2a", 0, 0, 0], ["Br", "2d", 0, 0.5, 0.5], ["Br", "4g", 0, 0.3336, 0], ["Br", "4h", 0, 0.1693, 0.5]]}}, "notes_on_the_results": {"notes": ["The CsH in the mixture lies 7 meV per atom below a measured form, which is in space group Fm-3m (COD 9008622).", "The relaxed crystal is itself among the listed phases, one from Alexandria.", "No moments survive from a start with parallel spins.", "The band gap is indirect, from a point near k = (0.39, 1, −0.16) to Γ. The least direct gap lies at Γ. Here k is in the reciprocal axes of the conventional cell."], "on_the_method": {"known_error": "On compounds with a large volume per atom in our tests, it missed measured formation enthalpies by 0.06 eV per atom and volumes by 1.7% on average. Its competing phases and elements may have used any of our builds. Put on one zero, their energies agreed within 0.13 meV per atom in nine of ten, but about one magnetic run in fifty ended in another state."}}, "run_times": {"relaxation_and_ground_state": ["The learned potential PET-MAD, first guess at the structure, which DFT may not use (12 atoms): 16 s on 4 vCPUs (AMD EPYC).", "r²SCAN+rVV10 single point (12 atoms, 3×3×3 k-mesh, spin-polarised): 12 s on 16 vCPUs (Intel Xeon).", "r²SCAN+rVV10 relaxation, 2 runs (12 atoms): 12 s (3×3×3 k-mesh, 6 steps) and 17 s (80 k-points, 2 steps) on 16 vCPUs (Intel Xeon).", "r²SCAN+rVV10 single point with band energies, 2 runs (12 atoms, 3×3×3 k-mesh): 12 s (bands at 55 k-points) and 17 s (bands at 76 k-points) on 16 vCPUs (Intel Xeon).", "Together these used 20 vCPU-minutes."]}}